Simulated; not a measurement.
{"formula": "WMoS4", "space_group": "P-3m1", "property": "point defect", "of": {"defect": "interstitial H"}, "method": {"name": "r²SCAN+rVV10 supercell at one k-point, searched from several starting structures in PBEsol, corrected for its size, and set against HSE06's band edges", "program": "VASP 6.6.1, with our DFT code for the band edges and the permittivity, and pydefect 0.10.1 for the correction", "known_error": "This sort of defect wasn't checked systematically, but donors' levels deeper than 0.1 eV were 0.4 eV from measured ones on average, and anion vacancies' 0.6 eV; formation energies were 0.5 eV off for Schottky and Frenkel pairs, nearly all in halides, and a like calculation of neutral oxygen vacancies was 0.8 eV off."}, "notes": ["Charges from +1 to −1 were calculated, in a supercell of 108 atoms whose images lie 9.5 Å apart. There, at one mean-value k-point, away from Γ, VASP relaxed twelve defect structures with PBEsol, and then, with r²SCAN+rVV10, the best at each charge that the defect held. A relaxation stops, often at its first step in the second functional, once it is predicted to gain under 4 meV more in the first or 8 meV in the second, and that gain is counted. One that runs out of steps may have up to 50 meV left. The size correction (after Kumagai and Oba) uses a static permittivity of 5.6 to 14.0 by axis.", "H₂ is taken as no richer than at 1000 K and 1 bar, and all else is at 0 K. Steam and hydrogen's other gaseous compounds are counted only as solids at 0 K, so in a crystal that hydrogen reduces easily the true formation energy is higher.", "Only its likeliest places were calculated, so a lower one may have been missed. Only the nearest neighbours are listed, so longer bonds may be left out."], "caution": "Some of these results are doubtful; see the notes after them.", "structure": {"cell": {"a": 3.172, "c": 24.925}, "sites": [["W", "2d", "1/3", "2/3", 0.1253], ["Mo", "2d", "1/3", "2/3", 0.6247], ["S", "2d", "1/3", "2/3", 0.3128], ["S", "2d", "1/3", "2/3", 0.4377], ["S", "2d", "1/3", "2/3", 0.8121], ["S", "2d", "1/3", "2/3", 0.9374]], "relaxed_in": "r²SCAN+rVV10", "starting_structure": "a calculated one from the Alexandria database"}, "values": {"host_band_gap_eV": 1.35, "stable_charges": null, "transition_levels": [{"charges": "+1/0", "above_valence_band_eV": null, "below_conduction_band_eV": null}, {"charges": "0/-1", "above_valence_band_eV": null, "below_conduction_band_eV": null}], "formation_energy_with_fermi_level_at_valence_band_top_eV": {"+1": 1.4, "0": null, "-1": 3.31}, "formation_energy_with_fermi_level_in_mid_gap_eV": null, "growth_for_these_energies": {"favours_the_defect": "most", "chemical_potentials_from_elements_at_0_K_eV": {"H": -0.71}, "in_equilibrium_with": ["H₂ gas at 1000 K and 1 bar"]}, "unpaired_electrons": {"+1": 0, "0": 1, "-1": 0}}, "ground_state": {"method": "r²SCAN+rVV10", "program": "our DFT code", "energy_above_hull_meV_per_atom": 0, "magnetic_order": "none"}, "notes_on_the_results": {"notes": ["Aligned by the mean electrostatic potential, HSE06's valence-band top lies 0.25 eV below r²SCAN+rVV10's, and its conduction-band bottom 0.09 eV above r²SCAN+rVV10's, whose gap is 1.01 eV with the supercell's settings. These values leave out spin–orbit coupling, which narrows the ground state's gap by 0.02 eV. Unless it is said below, a deep level stays put while those edges move, so its depth changes by that edge's shift.", "At a charge of +1, it has 1 S at 1.38 Å. At a charge of −1, it has 1 S at 1.45 Å.", "The following capture's numbers are only for information, and aren't settled, since the energy of one of its two charges isn't. At a charge of −1 the defect can capture a hole from the valence-band top, which frees 0.87 eV. Its luminescence isn't settled, since with the atoms held the charge of 0 came out below its relaxed state, so these numbers are only for information. The relaxation is −0.08 eV within the cell, and −0.08 eV with the correction for its size, which would put the emission's peak at 0.95 eV. This capture is at the level (0/−1), 0.87 eV above the valence-band top and 0.48 eV below the conduction-band bottom. That isn't among the levels above, since the state at a charge of 0 misses being stable by 0.08 eV where it comes nearest. In that state, with one unpaired electron and 40% of the atoms' spin on two Mo, it has 1 S at 1.46 Å.", "Not every starting structure settled in the search for a distortion that traps an electron at a charge of +1, so a lower state at a charge of 0 may have been missed. In r²SCAN+rVV10 the lowest state at a charge of −1 came from the proton's own structure, and lies 0.60 eV below the best from the other starting structures. From +1 to that state the H stays bonded to S, and one Mo–S bond lengthens from 2.38 to 2.70 Å.", "These further numbers aren't settled. At a charge of 0 the search for a trapped electron found one that is bound by 0.37 eV, but its level reached the gap's other edge, where this method can't follow it. The distortion that traps the electron costs 0.25 eV, so that its light would peak at 0.73 eV.", "At a charge of 0 the search missed a lower structure, that of the next charge, so its energy and levels aren't settled. That charge may be the lowest in mid-gap, so the energy there isn't settled. H is bonded at −1 as it is at +1, so it isn't a hydride there, and the two electrons are on the host.", "These numbers aren't settled, and are only for information. The charges that came out stable are +1 and −1. With the Fermi level at the valence-band top, the formation energy came out at 2.44 eV at a charge of 0. Counted from the valence-band top, the runs put the level (+1/−1) at 0.95 eV. In mid-gap the formation energy came out at 2.08 eV.", "The remaining notes are on the crystal's structure and ground state.", "The crystal's relaxation moved far from the starting structure.", "At its size, the gap in r²SCAN+rVV10 is typically 20 to 40% too narrow, by our tests, and can be under half the real one."]}, "run_times": {"this_property": ["Our DFT code, r²SCAN single point, 2 runs (12 atoms): 4 s (49 k-points) and 21 s (225 k-points) on 4 vCPUs.", "Our DFT code, r²SCAN single point with band energies (12 atoms, 144 k-points, bands at 122 k-points): 8 s on 16 vCPUs (AMD EPYC).", "Our DFT code, r²SCAN single point with band energies, 3 runs (12 atoms, 144 k-points): from 6 s (bands at 21 k-points) to 20 s (bands at 17 k-points) on 4 vCPUs, summing to 34 s.", "Our DFT code, HSE06 single point with band energies (12 atoms, 144 k-points, bands at 1 k-point): 1.9 min on 16 vCPUs (AMD EPYC).", "Our DFT code, HSE06 single point (12 atoms, 144 k-points): 61 s on 16 vCPUs (AMD EPYC).", "Our DFT code, r²SCAN DFPT Γ-point phonons, permittivity and Born charges with their ground state (12 atoms, 144 k-points, further k-points of its own for the field's response): 44 s on 16 vCPUs (AMD EPYC).", "pydefect, finite-size charge corrections, 20 runs: 2 to 7 s each on 4 vCPUs (Intel Xeon), summing to 55 s.", "Its runs, timed or not, include those on the perfect crystal, and any on an element, but not those behind its hull of competing phases."]}}